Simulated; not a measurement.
{"formula": "Mg2PdO4", "space_group": "Imma", "property": "relaxed structure and formation energy", "method": {"name": "r²SCAN", "program": "dft", "known_error": "On oxides and halides in our tests, it missed measured formation enthalpies by 0.07 eV per atom and volumes by 1% on average. Its competing phases and elements may have used any of our builds. Put on one zero, their energies agreed within 0.13 meV per atom in nine of ten, but about one magnetic run in fifty ended in another state."}, "notes": ["A learned potential took the relaxation's first steps, and DFT finished it. No distortion of lower symmetry was looked for, except any that an order of spins or orbitals brings, so the crystal may be unstable against one.", "The hull is built from a list of measured and predicted phases of these elements, in the same method. Most of those were relaxed by a learned potential and then loosely by DFT, which in a few left the potential's cell as it was.", "In our tests the cohesive energies of 22 transition metals missed by 0.4 eV per atom on average, and a compound carries its elements' errors in proportion.", "A label such as Mg1 counts that element's sites, in the structure's order.", "The formation energy is relative to hcp Mg, fcc Pd (ferromagnetic in r²SCAN, unlike the real metal; the moments lower that metal by about 10 meV per Pd atom) and O₂ molecules."], "caution": "Some of these results are doubtful; see the notes after them.", "structure": {"cell": {"a": 5.928, "b": 6.043, "c": 8.519}, "sites": [["Mg", "4c", 0.25, 0.25, 0.25], ["Mg", "4e", 0, 0.25, 0.6425], ["Pd", "4a", 0, 0, 0], ["O", "8h", 0, 0.0194, 0.2355], ["O", "8i", 0.2265, 0.25, 0.0029]], "relaxed_in": "r²SCAN", "before_relaxation": {"source": "a calculated one, made by putting other elements into a structure from the Materials Project or the Crystallography Open Database and relaxing it with the learned potential PET-OMat", "space_group": "Imma", "cell": {"a": 5.981, "b": 6.112, "c": 8.593}, "sites": [["Mg", "4c", 0.25, 0.25, 0.25], ["Mg", "4e", 0, 0.25, 0.6431], ["Pd", "4a", 0, 0, 0], ["O", "8h", 0, 0.0197, 0.2359], ["O", "8i", 0.2259, 0.25, 0.0029]]}}, "values": {"formation_energy_eV_per_atom": -1.935, "energy_above_hull_meV_per_atom": 17, "cohesive_energy_eV_per_atom": 4.63, "band_gap_eV": 1.06, "gap_is_direct": false, "least_direct_gap_eV": 1.21, "density_g_per_cm3": 4.77, "volume_Å3_per_atom": 10.9, "magnetic_order": "none", "dimensions_of_bonding": 3, "is_polar": false, "nearest_neighbours_Å": {"Mg–O": 1.93, "Pd–O": 2.01}, "neighbours": {"Mg1": "6 O (4 at 2.04 and 2 at 2.11 Å) [MgO₆ octahedron, angles 84 to 96°]", "Mg2": "4 O (2 at 1.93 and 2 at 2.04 Å) [MgO₄ tetrahedron, angles 105 to 115°]", "Pd": "6 O (2 at 2.01 and 4 at 2.02 Å) [PdO₆ octahedron, angles 83 to 97°]", "O1": "3 Mg (1 at 1.93 and 2 at 2.04 Å) and 1 Pd at 2.01 Å", "O2": "2 Pd at 2.02 Å and 2 Mg at 2.04 and 2.11 Å"}, "shortest_distances_of_other_pairs_Å": {"Mg–Mg": 2.96, "Mg–Pd": 3.0, "Pd–Pd": 3.02}, "lowest_mixture_of_other_formulas": [{"formula": "Mg6PdO8", "space_group": "Fm-3m", "share_of_atoms": 0.63, "formation_energy_eV_per_atom": -2.51, "structure_is_by_analogy": true}, {"formula": "MgPd3O6", "space_group": "Cmmm", "share_of_atoms": 0.336, "formation_energy_eV_per_atom": -1.053, "structure_is_by_analogy": true}, {"formula": "O2", "space_group": "C2/m", "share_of_atoms": 0.034, "formation_energy_eV_per_atom": -0.028, "structure_is_from": "the Materials Project"}], "energy_above_that_mixture_meV_per_atom": 2}, "notes_on_the_results": {"notes": ["Through its 6 O, Mg1 shares edges with 2 Mg and 4 Pd, and corners with 6 Mg (Mg–O–Mg 123 to 124°). Through its 4 O, Mg2 shares corners with 6 Mg (Mg–O–Mg 123 to 124°) and 6 Pd. Through its 6 O, Pd shares edges with 4 Mg and 2 Pd, and corners with 6 Mg.", "The crystal lies 17 meV per atom above another structure of this formula, one built by analogy with a form of Ni₂PdO₄, in space group Cmmm. That structure has a formation energy of −1.952 eV per atom and 10.8 Å³ per atom, and is listed with 7 atoms in its primitive cell. On its own mesh of k-points, that structure's gap is 2.0 eV in r²SCAN.", "The relaxed crystal is itself among the listed phases, one built by analogy with a form of Mg₂PtO₄.", "No moments survive from a start with parallel spins.", "The band gap is indirect, from the zone-boundary point k = (0, 0, 1) to a point near k = (0.5, 0.43, 0). The least direct gap lies at the zone-boundary point k = (0, 0, 1). Here k is in the reciprocal axes of the conventional cell.", "In our tests on compounds of Rh, Ir, Pd, Pt or Au with oxygen or a halogen, so narrow a gap in r²SCAN was typically 45 to 65% narrower than HSE06's, which may itself be too wide."]}, "run_times": {"relaxation_and_ground_state": ["r²SCAN single point, 2 runs (14 atoms): 6 s (4×4×4 k-mesh, spin-polarised) and 21 s (288 k-points) on 4 vCPUs.", "r²SCAN relaxation (14 atoms, 4×4×4 k-mesh, 5 steps): 17 s on 4 vCPUs (Intel Xeon Platinum 8259CL).", "r²SCAN single point with band energies, 3 runs (14 atoms, 4×4×4 k-mesh): from 5 s (bands at 31 k-points) to 14 s (bands at 35 k-points) on 4 vCPUs, summing to 31 s.", "Together these used 5.0 vCPU-minutes."]}}